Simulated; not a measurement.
{"formula": "La3CmO4Cl4", "space_group": "Pmm2", "property": "refractive index and optical absorption", "method": {"name": "r²SCAN by independent particles, moved to HSE06's gap, without excitons, local fields, phonons or spin–orbit coupling", "program": "dft", "known_error": "We have no test on magnets, and in our tests on 54 other crystals with direct gaps over 1.2 eV, it missed the refractive index measured below the gap by 3% on average."}, "notes": ["Spin–orbit coupling, which is left out, narrows the band gap by an estimated 0.61 eV, and may move the onsets by as much.", "The onsets share the error of HSE06's gap. We have no test on such magnets, and in our tests on four magnetic dioxides of actinides HSE06 missed the measured gap by 0.3 eV on average.", "The remaining notes are on the crystal's structure and ground state.", "Nearly all the compounds of Cm from which the hull is built are copies of like elements' compounds, so a missing competing phase is likelier than usual.", "The gap in r²SCAN is typically 20 to 30% too narrow, by our tests.", "With spin–orbit coupling a gap in r²SCAN is usually too narrow, so it needn't be nearer the real one than the gap without.", "r²SCAN can choose the wrong magnetic order, or give one to a crystal that really has none."], "values": {"refractive_index_at_long_wavelengths": 1.97, "electronic_permittivity": 3.87, "refractive_index_at_589_nm": 2.0, "refractive_index_at_589_nm_by_polarisation": {"along a": 2.01, "along b": 2.01, "along c": 1.98}, "birefringence_at_long_wavelengths": 0.031, "birefringence_at_589_nm": 0.032, "abbe_number": 46, "onset_of_direct_absorption_at_1_per_μm_eV": 5.94, "onset_above_band_gap_eV": 0.34, "onset_of_direct_absorption_at_10_per_μm_eV": 6.6, "direct_absorption_at_589_nm_per_μm": 0, "efficiency_of_an_ideal_solar_cell_0.5_μm_thick_by_direct_absorption_percent": 0.0}, "structure": {"cell": {"a": 4.088, "b": 8.171, "c": 6.918}, "sites": [["La", "1a", 0, 0, 0], ["La", "2h", 0.5, 0.2515, 0.3527], ["Cm", "1b", 0, 0.5, 0.0075], ["O", "1c", 0.5, 0, 0.1769], ["O", "1d", 0.5, 0.5, 0.1736], ["O", "2g", 0, 0.2544, 0.1756], ["Cl", "1a", 0, 0, 0.5449], ["Cl", "1b", 0, 0.5, 0.5514], ["Cl", "2h", 0.5, 0.2529, 0.8104]], "relaxed_in": "r²SCAN", "starting_structure": "a guess, made by putting other elements into another crystal's structure, with its cell estimated from like compounds, by learned potentials and a fit to DFT's volumes"}, "ground_state": {"method": "r²SCAN", "program": "dft", "energy_above_hull_meV_per_atom": 4, "magnetic_order": "antiferromagnetic"}, "notes_on_the_results": {"notes": ["Every transition is moved up by 1.46 eV, which makes the least direct gap 5.65 eV, as in HSE06. The band gap in HSE06 is 5.59 eV, and without phonons nothing is absorbed between the two.", "The transition across r²SCAN's least direct gap is weak: its Kane energy 2|p|²/m is 0.03 eV, as a mean over polarisations (0.04 along a, 0.04 along b and 0.00 along c). That is summed over the 2 transitions within about 0.03 eV of the lowest. The first transition at that point whose mean Kane energy is 1 eV or more lies 1.39 eV higher.", "Some polarisation reaches 1 per μm at 5.92 eV, and at 6.01 eV all of them do, a spread of 0.09 eV. By axis, it is first reached at 5.93 eV along a, 6.01 eV along b and 5.92 eV along c.", "Up to 13 eV, the mean ε₂, smoothed by 0.1 eV, has a peak of 7.0 at 10.6 eV.", "In a magnet one shift for all transitions is crude, and those within an ion's own shell, which colour many such crystals, are missing. If p, d or f levels of Cm form a band edge, spin–orbit coupling mixes them, which can brighten a weak or forbidden transition, though not one that parity forbids, and can shrink the spread between polarisations. r²SCAN misplaces the f levels of La and Cm, so the transitions from or to them are unreliable."]}, "run_times": {"this_property": ["HSE06 single point with band energies (24 atoms, 3×3×3 k-mesh, bands at 7 k-points, spin-polarised): 20 min on 16 vCPUs (Intel Xeon).", "r²SCAN single point with independent-particle optics, 2 runs (24 atoms, 96 k-points, spin-polarised): 2.0 min (1 k-point for the optics, 144 empty bands) and 60 min (186 empty bands, k·p interpolation between the k-points) on 16 vCPUs (Intel Xeon).", "Together these used 22 vCPU-hours."]}}